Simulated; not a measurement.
{"formula": "SrMg9Au2", "space_group": "I4_1/amd", "property": "optical response and colour of a metal", "method": {"name": "r²SCAN", "program": "dft", "known_error": "In our tests on 21 metals, its reflectance near 633 nm missed the measured one by 4 percentage points in the median, but by 19 to 28 in copper, TiN and AuAl₂, and in an earlier test by 38 in VN."}, "notes": ["The spectrum is that of independent particles, without local fields or spin–orbit coupling. The free electrons' damping isn't calculated, but taken as 0.1 eV. The transitions between bands are smeared by 0.1 eV, and their lifetimes, which would smooth peaks and dips, are left out.", "A reflectance is a flat surface's at normal incidence, and the colour is that of its mirror reflection in daylight. They and ε are means over polarisations. The film is free-standing and has that mean ε, and the sunlight is AM1.5G. The sphere is far smaller than the wavelength, and a value for a range is a mean over photon energy.", "The lowest plasmon is taken as the first energy at which ε₁ rises through zero with an ε₂ under 2, or under 5 if that zero is sharp. The strongest peak of energy loss can lie far higher. Over 8 eV ε₁ often grazes zero, so the plasmon can be many eV wide, and another zero could have counted. Its energy hasn't been tested against measurement."], "structure": {"origin_choice": 2, "cell": {"a": 11.926, "c": 7.675}, "sites": [["Sr", "4a", 0, 0.75, 0.125], ["Mg", "4b", 0, 0.25, 0.375], ["Mg", "32i", 0.1233, 0.0503, 0.1923], ["Au", "8d", 0, 0, 0.5]], "relaxed_in": "r²SCAN", "starting_structure": "a calculated one from the Alexandria database"}, "values": {"unscreened_plasma_energy_of_free_electrons_eV": 3.53, "least_unscreened_plasma_energy_over_polarisations_eV": 2.55, "polarisation_of_plasmon_and_onset": "across c", "lowest_plasmon_eV": 9.73, "interband_onset_eV": null, "reflectance_percent": {"450 nm": 72, "550 nm": 74, "633 nm": 76, "650 nm": 77}, "permittivity_at_633_nm": {"ε1": -18, "ε2": 15}, "interband_ε2": {"0.5 eV": 107, "0.75 eV": 70, "1 eV": 62, "1.25 eV": 41, "1.5 eV": 28, "2 eV": 14, "3 eV": 6.6, "5 eV": 2.1}, "plasmonic_quality_−ε1/ε2_at_633_nm": 1.2, "colour_CIELAB": {"L*": 89, "a*": 1, "b*": 1, "C*": 2}, "sunlight_absorbed_by_an_opaque_piece_percent": 24, "daylight_through_a_10_nm_film_percent": 27, "width_of_hyperbolic_range_eV": 0.0, "absorption_of_a_small_sphere_in_water_um2_per_um3": {"400 to 700 nm": 15, "700 to 1350 nm": 2.9}, "mean_interband_ε2_from_800_to_2500_nm": 58}, "ground_state": {"method": "r²SCAN", "program": "dft", "energy_above_hull_meV_per_atom": 16, "magnetic_order": "none"}, "notes_on_the_results": {"notes": ["The free electrons' plasma energy is 3.53 eV (3.9 across c and 2.6 along c). The plasmon is given for light polarised across c, where the crystal conducts best. With the transitions between bands, the lowest plasmon lies at 9.73 eV, where that polarisation's ε₁ rises through zero and ε₂, with the free electrons' part, is 0.64.", "For light polarised across c, the ε₂ of the transitions between bands is already over 1 at 0.3 eV, the lowest energy that is looked at, so no onset is given. A clear window, in which it stays under 1 just above the plasmon, is looked for only where the plasmon lies under 5 eV.", "The absorption of a small sphere of it in water has no strong, clear peak between 0.5 and 5 eV, but rises to 233 μm² per μm³ by 5 eV. The sphere's plasmon needs ε₁ near −3.5 and a small ε₂.", "From 0.49 eV to 0.90 eV, ε₁ is negative for one polarisation and positive for another. But to count as hyperbolic it has to be larger in size than ε₂ in both, and no such range is 0.05 eV wide. Within that stretch it comes nearest at 0.72 eV, where ε is −61 + 68i across c and 24 + 87i along c."]}, "run_times": {"this_property": ["r²SCAN single point with independent-particle optics (24 atoms, 108 k-points, 54-point k-mesh for the optics, 305 bands, k·p interpolation between the k-points): 2.5 min on 16 vCPUs (Intel Xeon)."]}}